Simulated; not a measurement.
{"formula": "Ge2TeS", "space_group": "P2_1/m", "property": "dielectric response", "method": {"name": "r²SCAN perturbation theory, at 0 K", "program": "dft", "known_error": "In our tests against measurements, in r²SCAN, electronic permittivities of main-group and closed-shell compounds were typically 4% too high (65 crystals)."}, "notes": ["In our tests on crystals that have gaps under 1.5 eV and no Pb or Bi, the electronic permittivity was up to 40% off.", "The indices and the reflectance, at normal incidence, hold well below the gap and above the vibrations, and the polarisability is by Clausius and Mossotti's relation. A single permittivity is a mean over directions, and the single index and the reflectance follow from the mean electronic permittivity. The principal indices are listed lowest first, and the birefringence is their spread.", "Tensors have x along a and y in the plane of a and b, and a Born tensor is that of the atom at its site's listed position, with a row for each direction of the field. An element's sites are numbered in the structure's order.", "The listed frequencies are harmonic, at Γ and transverse, with each degenerate set given once. Stability away from Γ wasn't calculated.", "The values leave out spin–orbit coupling."], "caution": "Some of these results are doubtful; see the notes after them.", "values": {"static_permittivity": null, "electronic_permittivity": 23.5, "ionic_permittivity": null, "refractive_index": 4.85, "principal_refractive_indices": [3.91, 4.581, 5.86], "birefringence": 1.95, "reflectance_below_the_gap": 0.433, "electronic_polarisability_Å3_per_formula_unit": 21.3, "static_permittivity_tensor": null, "electronic_permittivity_tensor": [[34.3, 0, -0.9], [0, 21.0, 0], [-0.9, 0, 15.3]], "born_charges_e": [{"site": "Ge1", "mean": 3.15, "tensor": [[1.86, 0, -0.28], [0, 4.95, 0], [-0.67, 0, 2.63]]}, {"site": "Ge2", "mean": 4.5, "tensor": [[7.14, 0, 0.12], [0, 3.98, 0], [0.21, 0, 2.39]]}, {"site": "Te", "mean": -4.3, "tensor": [[-6.92, 0, -0.05], [0, -3.66, 0], [0.13, 0, -2.31]]}, {"site": "S", "mean": -3.35, "tensor": [[-2.07, 0, 0.22], [0, -5.27, 0], [0.33, 0, -2.71]]}], "infrared_active_frequencies_cm-1": [9, 42, 42, 73, 110, 164, 171, 234, 296], "permittivity_that_each_adds": null, "other_optical_frequencies_cm-1": [53, 59, 70, 73, 80, 83, 135, 136, 163, 190, 213, 290], "highest_polar_longitudinal_frequency_cm-1": 301}, "structure": {"cell": {"a": 5.981, "b": 4.016, "c": 8.498, "beta": 98.33}, "sites": [["Ge", "2e", 0.226, 0.25, 0.4589], ["Ge", "2e", 0.2253, 0.25, 0.9159], ["Te", "2e", 0.7213, 0.25, 0.8564], ["S", "2e", 0.8316, 0.25, 0.3676]], "relaxed_in": "r²SCAN", "starting_structure": "a calculated one from the Alexandria database"}, "ground_state": {"method": "r²SCAN", "program": "dft", "energy_above_hull_meV_per_atom": 106, "magnetic_order": "none"}, "notes_on_the_results": {"notes": ["The least direct gap is only 0.86 eV in r²SCAN, whose gaps are usually too narrow, so the electronic permittivity and the figures that follow from it may be too large. In our tests r²SCAN's ε∞ was 7% above measurement in GaAs, but 29% in Cu₂O, whose band edge has d states.", "The static permittivity is too unsure to count as a result. A polar vibration, at 9 cm⁻¹, is too near zero to tell whether the crystal would distort, since for such a vibration a real frequency under 20 cm⁻¹ can't be told from an imaginary one. As calculated, the static permittivity would be 102 along b, and from 23.1 to 6489 in the plane of a and c, with a mean of 2205. The polar vibrations' mean frequency, weighted by what each adds and taken over inverse squares, is only roughly 9 cm⁻¹.", "The lowest optical vibration's kinetic energy is 76% Ge and 23% Te, and the highest one's 70% S and 30% Ge.", "The structure's symmetry forbids piezoelectricity.", "The remaining notes are on the crystal's structure and ground state.", "Without spin–orbit coupling, a narrow gap in r²SCAN of a compound of Sb, Te, Hg or Tl can be too wide as well as too narrow."]}, "run_times": {"this_property": ["r²SCAN DFPT Γ-point phonons, permittivity and Born charges with their ground state (8 atoms, 120 k-points, 500-point k-mesh for the density and further k-points of its own for the field's response): 13 min on 4 vCPUs (AMD EPYC 9R14).", "r²SCAN DFPT Γ-point phonons with their ground state (8 atoms, 420 k-points): 5 s on one H100 GPU.", "Together these used 50 vCPU-minutes and 5 s of an H100."]}}